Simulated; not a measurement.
{"formula": "PdPt2Zn", "space_group": "Cmmm", "property": "orbital make-up of the electronic states", "method": {"name": "r²SCAN, with Löwdin's projections of the states", "program": "our DFT code", "known_error": "In our tests on 61 crystals, our DFT code and VASP agreed within 0.05 eV on a centre and 1 point on a share nine times in ten, but another choice of orbitals often changes a share by 10 to 60% of itself, and typically moves a centre by 0.1 eV, or by 0.3 for an early metal's d and 0.7 for a metal's p."}, "notes": ["Our DFT code projects the states on free atoms' orbitals, made orthogonal by Löwdin's method, and our own script averages over energy, so counts and shares are approximate.", "A shell's centre is the mean energy of the middle 80% of its filled states, over all its element's atoms, and its marks are the means around their 10% and 90% points. Its count includes its share of the bonds, so a formally empty shell has one too.", "In our tests against measurement (in arXiv:1505.05245 and arXiv:2007.11150), r²SCAN put the d states of Zn and Cd 1.6 to 3.2 eV too high.", "Energies are from the Fermi level, and states are counted down to −12 eV, or −17 for Zn 3d. A shell may have gaps between its marks, so its centre is a mean and needn't be a level. Weight in a distant band can pull a mark far out, and the centre too.", "Densities of states are of both spins, and are converged to about 5%, except beside narrow peaks and in dips. Those at the Fermi level are averaged over about 0.1 eV, so beside a steep edge they take in its tail.", "The rest of the states lies in shells that aren't named, such as most elements' outer s, or in no orbital, as between the atoms. Most metals' empty p shells aren't projected on, so their neighbours' counts and shares take in part of that weight.", "These states are calculated without spin–orbit coupling, which would split Pt 5d."], "structure": {"cell": {"a": 5.558, "b": 7.499, "c": 2.813}, "sites": [["Pd", "2a", 0, 0, 0], ["Pt", "4f", 0.25, 0.25, 0.5], ["Zn", "2b", 0.5, 0, 0]], "relaxed_in": "r²SCAN", "starting_structure": "a calculated one, made by putting other elements into a structure from the Materials Project or the Crystallography Open Database and relaxing it with the learned potential PET-OMat"}, "values": {"filled_shells": {"Pd 4d": {"electrons_per_atom": 9.2, "centre_eV": -3.06, "lower_mark_eV": -5.5, "upper_mark_eV": -0.8}, "Pt 5d": {"electrons_per_atom": 9.1, "centre_eV": -3.17, "lower_mark_eV": -5.7, "upper_mark_eV": -1.0}, "Zn 3d": {"electrons_per_atom": 10.0, "centre_eV": -7.22, "lower_mark_eV": -7.6, "upper_mark_eV": -6.2}}, "states_at_the_fermi_level_per_eV_per_atom": 0.77, "mean_states_per_eV_per_atom_in_ranges_from_the_fermi_level": {"−1.5 to 0 eV": 1.0, "−0.3 to 0 eV": 0.74, "0 to 0.3 eV": 0.67, "0 to 1.5 eV": 0.37}, "shares_at_the_fermi_level_percent": {"Pt 5d": 53, "Pd 4d": 32, "the rest": 15}, "states_at_the_fermi_level_per_eV_per_atom_of_its_element": {"Pd 4d": 0.97, "Pt 5d": 0.81, "Zn 3d": 0.007}}, "ground_state": {"method": "r²SCAN", "program": "our DFT code", "energy_above_hull_meV_per_atom": 20, "magnetic_order": "none"}, "notes_on_the_results": {"notes": ["Within 1.5 eV of the Fermi level the density of states, per eV and atom and averaged over about 0.1 eV, is highest (1.79) at the lower end of that range. Within 1.5 eV of the Fermi level it is lowest (0.24) at +1.40 eV."]}, "run_times": {"this_property": ["Our DFT code, r²SCAN single point with density of states (4 atoms, 832 k-points, 5,175-point k-mesh for the density of states): 33 s on 4 vCPUs (AMD EPYC)."]}}